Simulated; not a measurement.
{"formula": "K2Mn(SO4)2·2H2O", "space_group": "P-1", "property": "magnetic ground state among collinear orders", "method": {"name": "r²SCAN+U (U = 1.7 eV on Mn)", "program": "dft", "known_error": "On oxides and halides with a U in our tests, it told rightly whether a magnet has a net moment or is an antiferromagnet in 158 of 184, missed measured ordered moments by 0.3 μB on average, and gave an order to 10 of 11 that really have none. Its competing phases and elements may have used one too. Put on one zero, their energies agreed within 0.13 meV per atom in nine of ten, but about one magnetic run in fifty ended in another state."}, "notes": ["The moments are spins alone, and a site's is that within a sphere whose radius is about 0.4 of its atom's shortest bond.", "In our tests on oxides of divalent Mn or Ni, the gap in r²SCAN with a U was mostly too narrow, by up to 1.8 eV."], "caution": "Some of these results are doubtful; see the notes after them.", "values": {"magnetic_order": "antiferromagnetic", "kind_of_order_is_decided_in_this_method": true, "net_moment_μB_per_formula_unit": 0.0, "site_moments_μB": {"Mn": [4.29, -4.29]}, "list_of_orders": [{"order": "spins opposed in all of the Mn–Mn pairs at 5.42 Å, all at 5.52 Å, none at 6.54 Å and all at 7.31 Å", "energy_meV_per_magnetic_atom": -2.2}, {"order": "spins opposed in all of the Mn–Mn pairs at 5.42 Å, all at 5.52 Å, all at 6.54 Å and all at 7.31 Å", "energy_meV_per_magnetic_atom": -2.2}, {"order": "the ground state's order (spins opposed in all of the Mn–Mn pairs at 5.42 Å, all at 5.52 Å, none at 6.54 Å and none at 7.31 Å)", "energy_meV_per_magnetic_atom": -2.1}, {"order": "spins opposed in all of the Mn–Mn pairs at 5.42 Å, all at 5.52 Å, all at 6.54 Å and none at 7.31 Å", "energy_meV_per_magnetic_atom": -2.1}, {"order": "parallel spins", "energy_meV_per_magnetic_atom": 0}]}, "structure": {"cell": {"a": 6.543, "b": 7.312, "c": 10.693, "alpha": 72.76, "beta": 74.07, "gamma": 69.93}, "sites": [["K", "2i", 0.2102, 0.249, 0.0994], ["K", "2i", 0.2635, 0.733, 0.43], ["Mn", "2i", 0.2465, 0.0321, 0.7496], ["H", "2i", 0.1616, 0.4315, 0.7173], ["H", "2i", 0.2638, 0.6563, 0.8612], ["H", "2i", 0.3694, 0.6769, 0.7082], ["H", "2i", 0.3659, 0.3355, 0.7923], ["S", "2i", 0.2559, 0.7748, 0.075], ["S", "2i", 0.2679, 0.2274, 0.4138], ["O", "2i", 0.0746, 0.3693, 0.36], ["O", "2i", 0.1113, 0.8752, 0.1846], ["O", "2i", 0.142, 0.6585, 0.0417], ["O", "2i", 0.1903, 0.1068, 0.5468], ["O", "2i", 0.235, 0.7271, 0.7721], ["O", "2i", 0.2931, 0.3187, 0.729], ["O", "2i", 0.3087, 0.9327, 0.9558], ["O", "2i", 0.3929, 0.087, 0.323], ["O", "2i", 0.4165, 0.3324, 0.4255], ["O", "2i", 0.4646, 0.6446, 0.1184]], "relaxed_in": "r²SCAN+U (U = 1.7 eV on Mn)", "starting_structure": "a measured one from the Crystallography Open Database"}, "ground_state": {"method": "r²SCAN+U", "program": "dft", "energy_above_hull_meV_per_atom": 0}, "notes_on_the_results": {"notes": ["By their coarse meshes of k-points, the list's energies can be several meV off.", "Spins are opposed in all of the Mn–Mn pairs at 5.42 Å and in all at 5.52 Å. The spins form alternating (001) layers, 5.0 Å apart.", "This is the lowest state found from 16 collinear starts. The list's distances and energies, per Mn, are from rougher runs with fewer k-points, on the structure relaxed from parallel spins. With the full k-points, and relaxed only where that promised a gain, this state lies 2.1 meV per Mn below parallel spins. Relaxing this order promised next to no gain, so its structure is the one to which the parallel start relaxed. The order that is lowest in the list has no final run to set against this one, so the pattern of the opposed spins is in doubt. The list leaves out further states, from −1.2 up."]}}